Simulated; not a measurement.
{"formula": "K2USb2Se6", "space_group": "C2/m", "property": "orbital make-up of the electronic states", "method": {"name": "r²SCAN+rVV10, with Löwdin's projections of the states", "program": "our DFT code", "known_error": "In our tests on 61 crystals, our DFT code and VASP agreed within 0.05 eV on a centre and 1 point on a share nine times in ten, but another choice of orbitals often changes a share by 10 to 60% of itself, and typically moves a centre by 0.1 eV, or by 0.3 for an early metal's d and 0.7 for a metal's p."}, "notes": ["Our DFT code projects the states on free atoms' orbitals, made orthogonal by Löwdin's method, and our own script averages over energy, so counts and shares are approximate.", "A shell's centre is the mean energy of the middle 80% of its filled states, over all its element's atoms, and its marks are the means around their 10% and 90% points. Its count includes its share of the bonds, so a formally empty shell has one too.", "Energies are from the valence-band top, and states are counted down to −12 eV, or −17 for K 3p, U 6d, Sb 5s, Sb 5p and Se 4p. A shell may have gaps between its marks, so its centre is a mean and needn't be a level. Weight in a distant band can pull a mark far out, and the centre too.", "In reality the 5f states of U are much changed by spin–orbit coupling and by correlation, which are left out, so their figures are only a rough guide.", "The shares of the highest filled and the lowest empty state are means over any states that are degenerate with them. Those within 0.3 eV can differ, since a flatter band nearby can outweigh that state.", "The rest of the states lies in shells that aren't named, such as most elements' outer s, or in no orbital, as between the atoms. Most metals' empty p shells aren't projected on, so their neighbours' counts and shares take in part of that weight.", "The d shell of U is wide enough to take in part of the neighbours' states, so its weight in the filled states can be too high.", "These states are calculated without spin–orbit coupling, which would split Sb 5p and Se 4p.", "The remaining notes are on the crystal's structure and ground state.", "A partly filled 5f shell has several states in r²SCAN, and a calculation can end in one that is up to 0.1 eV per atom above the lowest, with another gap and another ranking of the magnetic orders.", "The ground state's moments on uranium are the spins alone, without the orbital moments that spin–orbit coupling brings. The real moments on uranium, and their order, may be quite different, or they may vanish.", "r²SCAN puts the filled 5f levels of uranium too high and the empty ones too low, so the real gap may be much wider than r²SCAN's.", "r²SCAN+rVV10 can choose the wrong magnetic order, or give one to a crystal that really has none."], "caution": "The crystal's structure or ground state is in some doubt; see the notes after the results.", "structure": {"cell": {"a": 7.205, "b": 12.511, "c": 8.058, "beta": 107.92}, "sites": [["K", "4g", 0, 0.1682, 0], ["U", "2c", 0, 0, 0.5], ["Sb", "4h", 0, 0.3299, 0.5], ["Se", "4i", 0.2564, 0, 0.2966], ["Se", "8j", 0.2354, 0.1661, 0.705]], "relaxed_in": "r²SCAN+rVV10", "starting_structure": "a calculated one from the Alexandria database"}, "values": {"filled_shells": {"K 3p": {"electrons_per_atom": 6.0, "centre_eV": -14.14, "lower_mark_eV": -14.2, "upper_mark_eV": -13.8}, "U 6d": {"electrons_per_atom": 2.4, "centre_eV": null, "lower_mark_eV": null, "upper_mark_eV": -1.1}, "U 5f": {"electrons_per_atom": 2.9, "centre_eV": -0.67, "lower_mark_eV": -2.1, "upper_mark_eV": -0.1}, "Sb 5s": {"electrons_per_atom": 1.9, "centre_eV": -8.27, "lower_mark_eV": -12.5, "upper_mark_eV": -0.9}, "Sb 5p": {"electrons_per_atom": 2.3, "centre_eV": null, "lower_mark_eV": null, "upper_mark_eV": -2.9}, "Se 4p": {"electrons_per_atom": 4.6, "centre_eV": -2.52, "lower_mark_eV": -4.6, "upper_mark_eV": -1.2}}, "shares_within_0.3_eV_of_the_valence_band_top_percent": {"U 5f": 81, "Se 4p": 14, "Sb 5p": 2, "Sb 5s": 1, "the rest": 1}, "shares_within_0.3_eV_of_the_conduction_band_bottom_percent": {"U 5f": 89, "Se 4p": 7, "Sb 5p": 3, "Sb 5s": 1, "the rest": 1}, "shares_of_the_highest_filled_state_percent": {"U 5f": 62, "Se 4p": 31, "Sb 5s": 5, "Sb 5p": 1, "the rest": 2}, "shares_of_the_lowest_empty_state_percent": {"U 5f": 91, "Se 4p": 4, "Sb 5p": 4, "the rest": 1}}, "ground_state": {"method": "r²SCAN+rVV10", "program": "our DFT code", "energy_above_hull_meV_per_atom": 10, "magnetic_order": "antiferromagnetic"}, "notes_on_the_results": {"notes": ["Part of U 6d lies far down, among the s bands, which pull its lower mark down to −12.9 eV, and can pull its centre too, which comes out at −4.32 eV, so neither is given as a value.", "Part of Sb 5p lies far down, among the s bands, which pull its lower mark down to −10.7 eV, and can pull its centre too, which comes out at −4.45 eV, so neither is given as a value.", "The highest energy at which K 3p holds most of the states is −14.02 eV, with no empty range between that and the next filled states.", "The remaining notes are on the crystal's structure and ground state.", "The spins lie 7.2 Å or more apart and hardly couple, so they would be paramagnetic at all but the lowest temperatures.", "In its magnetic order, a distortion shifts atoms by up to 0.02 Å, which is averaged out in the structure that is given.", "The ground state's band edges weren't searched for again with spin–orbit coupling, so its gap with that may be too wide."]}, "run_times": {"this_property": ["Our DFT code, r²SCAN+rVV10 single point with density of states (22 atoms, 60 k-points, 280-point k-mesh for the density of states, spin-polarised): 20 min on 16 vCPUs (Intel Xeon)."]}}